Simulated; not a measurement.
{"formula": "BaNiCo3O8", "space_group": "R-3m", "property": "electronic permittivity and Born charges", "method": {"name": "HSE06 perturbation theory, with the ions held, on the structure from r²SCAN+U (U = 2.4 eV on Ni and 2.3 eV on Co), in its magnetic order", "program": "dft", "known_error": "In our tests of HSE06 on 15 magnetic insulators, beside four in which it gave no value or didn't finish, the electronic permittivity was typically 6% from the measured one, and no crystal's mean error was much over 10%, except in two compounds of Eu, whose values were 20 and 51% too high."}, "notes": ["The indices and the reflectance, at normal incidence, hold well below the gap and above the vibrations, and the polarisability is by Clausius and Mossotti's relation. A single permittivity is a mean over directions, and the single index and the reflectance follow from the mean electronic permittivity. The principal indices are listed lowest first, and the birefringence is their spread.", "Tensors have x along a and y in the plane of a and b, and a Born tensor is that of the atom at its site's listed position, with a row for each direction of the field. An element's sites are numbered in the structure's order.", "The structure's stability wasn't tested in HSE06.", "The remaining notes are on the crystal's structure and ground state.", "In our tests on oxides, the gap in r²SCAN with a U missed measured ones by 0.5 eV on average, and was about as often too wide as too narrow.", "r²SCAN+U can choose the wrong magnetic order, or give one to a crystal that really has none."], "caution": "Some of these results are doubtful; see the notes after them.", "structure": {"cell": {"a": 5.676, "c": 18.967}, "sites": [["Ba", "3a", 0, 0, 0], ["Ni", "3b", 0, 0, 0.5], ["Co", "9d", 0.5, 0, 0.5], ["O", "6c", 0, 0, 0.2194], ["O", "18h", 0.1564, 0.8436, 0.1159]], "relaxed_in": "r²SCAN+U (U = 2.4 eV on Ni and 2.3 eV on Co)", "starting_structure": "a calculated one, made by putting other elements into a structure from the Materials Project or the Crystallography Open Database and relaxing it with the learned potential PET-OMat"}, "values": {"electronic_permittivity": 6.41, "refractive_index": 2.53, "principal_refractive_indices": [1.725, 2.85, 2.85], "birefringence": 1.124, "reflectance_below_the_gap": 0.188, "electronic_polarisability_Å3_per_formula_unit": 27.1, "electronic_permittivity_tensor": [[8.12, 0, 0], [0, 8.12, 0], [0, 0, 2.98]], "born_charges_e": [{"site": "Ba", "mean": 2.78, "tensor": [[1.72, 0, 0], [0, 1.72, 0], [0, 0, 4.88]]}, {"site": "Ni", "mean": 2.15, "tensor": [[2.98, 0, 0], [0, 2.98, 0], [0, 0, 0.49]]}, {"site": "Co", "mean": 4.09, "tensor": [[4.88, 0, 0], [0, 6.44, -2.27], [0, -0.52, 0.96]]}, {"site": "O1", "mean": -1.86, "tensor": [[-2.49, 0, 0], [0, -2.49, 0], [0, 0, -0.59]]}, {"site": "O2", "mean": -2.25, "tensor": [[-2.22, -0.98, -0.21], [-0.98, -3.35, 0.12], [-0.09, 0.05, -1.18]]}]}, "ground_state": {"method": "r²SCAN+U", "program": "dft", "energy_above_hull_meV_per_atom": 51, "magnetic_order": "ferrimagnetic"}, "notes_on_the_results": {"notes": ["The DFT code puts the error of ε∞ from its k-points at 0.13, or 2.0% of its mean, which is within the 5% that we allow.", "Where the gap without exact exchange is narrow or closed, as it is here, HSE06's electronic permittivity can be far off."]}, "run_times": {"this_property": ["HSE06 single point (13 atoms, 4×4×4 k-mesh, spin-polarised): 3.5 min on 16 vCPUs (Intel Xeon).", "HSE06 DFPT permittivity and Born charges with their ground state (13 atoms, 4×4×4 k-mesh, 6×6×6 k-mesh for the field's response in a reduced basis, 3×3×3 k-mesh for the exact exchange in that response, spin-polarised): 23 min on 32 vCPUs (AMD EPYC).", "Together these used 13 vCPU-hours."]}}